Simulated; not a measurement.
{"formula": "CoInSn4", "space_group": "C2/c", "property": "plasma frequency and Fermi velocity", "method": {"name": "r²SCAN", "program": "The DFT code and BoltzTraP2 26.3.1", "known_error": "In our tests on 28 metals, its plasma frequencies missed the measured ones by 13% in the median and were mostly too high, most of all in the magnets Fe and FeSn, at 1.7 and 2.6 times the measured."}, "notes": ["BoltzTraP2 interpolated the bands from 4421 irreducible k-points. The sums over the Fermi surface are at 300 K, without spin–orbit coupling. The plasma frequency is Drude's, unscreened. All electrons are taken to have one mean free path λ, which isn't calculated. Correlations that make electrons heavier are left out.", "These are the figures of the magnetic order that is given, and can change much with that order.", "The remaining notes are on the crystal's structure and ground state.", "r²SCAN puts the magnetic metals Cr, Fe and Co too low in energy beside many of their compounds, so one that has been made can seem unstable, most of all where that element is among its competing phases. r²SCAN puts grey tin, the reference for Sn, about 0.1 eV per atom too far below white tin, the metal (against the real difference in Mehl et al., arXiv:2010.07168). So a metal's formation energy can be about 0.1 eV too high for each Sn atom, as our fit to measured intermetallics also finds, with a wide scatter. That changes its energy above the hull only where elemental Sn is a competing phase.", "r²SCAN can give a metal moments that are too large, or that the real one lacks, and can choose the wrong order."], "caution": "The crystal's structure or ground state is in some doubt; see the notes after the results.", "structure": {"cell": {"a": 9.54, "b": 10.334, "c": 5.79, "beta": 92.28}, "sites": [["Co", "4e", 0, 0.0063, 0.25], ["In", "4e", 0, 0.5499, 0.25], ["Sn", "8f", 0.0973, 0.199, 0.0017], ["Sn", "8f", 0.2181, 0.0957, 0.5209]], "relaxed_in": "r²SCAN", "starting_structure": "a calculated one from the Alexandria database"}, "values": {"plasma_frequency_eV": 3.83, "rms_fermi_velocity_1e5_m_per_s": 5.65, "resistivity_times_mean_free_path_1e-16_ohm_m2": 20.7, "lowest_plasma_frequency_eV": 3.54, "highest_plasma_frequency_eV": 4.26, "resistivity_times_mean_free_path_along_best_axis_1e-16_ohm_m2": 17.3, "resistivity_times_mean_free_path_along_worst_axis_1e-16_ohm_m2": 23.0, "spin_polarisation_of_current_percent": 31}, "ground_state": {"method": "r²SCAN", "program": "dft", "energy_above_hull_meV_per_atom": 119, "magnetic_order": "ferromagnetic", "kind_of_order_is_decided_in_this_method": false}, "notes_on_the_results": {"notes": ["The plasma frequency is 4.26 eV at 18° from the normal to the bc plane, 3.65 at 18° from c and 3.54 along b, with a root mean square of 3.83.", "The resistivity times λ is 17.3 × 10⁻¹⁶ Ω m² at 17° from the normal to the bc plane, 22.9 along b and 23.0 at 17° from c, with a harmonic mean of 20.7.", "The mean plasma frequency is 3.10 eV for the majority spin and 2.25 eV for the minority spin, which add in squares. In these sums the two spins have 0.19 and 0.23 states per eV and atom, with root-mean-square velocities of 6.77 and 4.50 × 10⁵ m/s. With one relaxation time, the current's spin polarisation is 31%, in favour of the majority spin.", "The remaining notes are on the crystal's structure and ground state.", "The magnetic order is undecided, since the lowest states are too close to rank with confidence."]}, "run_times": {"this_property": ["r²SCAN single point with band energies, 16 runs (12 atoms, 384 k-points, spin-polarised): from 36 s (bands at 84 k-points) to 2.6 min (bands at 320 k-points) on 16 vCPUs, summing to 23 min.", "BoltzTraP2, band interpolation and Boltzmann transport, 4 runs (12 atoms): from 6 s (13 bands, 84 irreducible k-points) to 18 s (14 bands, 1,583 irreducible k-points) on 4 vCPUs (Intel Xeon), summing to 43 s.", "BoltzTraP2, band interpolation and Boltzmann transport (12 atoms, 14 bands, 4,421 irreducible k-points): 53 s on 32 vCPUs (Intel Xeon).", "Together these used 6.6 vCPU-hours."]}}